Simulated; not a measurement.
{"series": "AlN with n Mg on cation sites and n Hf on cation sites, in a cell of 48 formula units, as a film at +1% strain", "what_changes": "the number n", "about": "These values are gathered from the members' own records, and the series may have further members that aren't given here. A pair of members is compared in the methods that have both. The methods disagree on it if two put it in opposite orders, each by more than any stated margin, and it's otherwise too close to tell if one is within that margin. Signs are counted likewise. A percentage is null where the mean size is within the margin. Agreement between methods doesn't show that they're right.", "quantities": [{"quantity": "the wurtzite phase's gap, in eV", "methods_and_checks": ["DFT, from structures that the learned potential PET-MAD proposed. Each semilocal functional has its own relaxations, and any other method is a single point on those of r²SCAN+rVV10. A film is a bulk cell, strained from its own composition's stress-free wurtzite phase. The gap counts a defect's level. The nearest checks against measurements follow. The HSE06 gap, against AlScN, AlBN, AlYN and ZnMgO films: 12% off on 13 values (mark 10%); the changes are 39% off; 7 of 8 go the right way. This missed our marks."], "members": [{"member": "n = 0 (Al48N48)", "r²SCAN+rVV10": 4.68, "r²SCAN": 4.69, "PBEsol": 3.91, "LDA": 4.21, "HSE06": 5.41, "G₀W₀@r²SCAN": 6.19}, {"member": "n = 4 (Al40Mg4Hf4N48)", "r²SCAN+rVV10": 3.13, "r²SCAN": 3.15, "PBEsol": 2.68, "LDA": 2.67, "HSE06": 3.91}, {"member": "n = 8 (Al32Mg8Hf8N48)", "r²SCAN+rVV10": 2.58, "r²SCAN": 2.61, "PBEsol": 2.18, "LDA": 2.12, "HSE06": 3.39}], "agreement": {"margin": 0.03, "all methods": {"on_each_member's_sign": {"agree": 3, "disagree": 0}, "on_each_pair's_order": {"agree": 3, "disagree": 0}}, "r²SCAN against r²SCAN+rVV10": {"on_each_member's_sign": {"agree": 3, "disagree": 0}, "on_each_pair's_order": {"agree": 3, "disagree": 0}, "mean_difference": 0.02, "mean_absolute_difference_as_percent_of_the_mean_size": 0.6, "mean_absolute_difference_in_changes_between_members_as_percent_of_their_mean_size": 1.0}, "PBEsol against r²SCAN+rVV10": {"on_each_member's_sign": {"agree": 3, "disagree": 0}, "on_each_pair's_order": {"agree": 3, "disagree": 0}, "mean_difference": -0.54, "mean_absolute_difference_as_percent_of_the_mean_size": 15.6, "mean_absolute_difference_in_changes_between_members_as_percent_of_their_mean_size": 17.6}, "LDA against r²SCAN+rVV10": {"on_each_member's_sign": {"agree": 3, "disagree": 0}, "on_each_pair's_order": {"agree": 3, "disagree": 0}, "mean_difference": -0.463, "mean_absolute_difference_as_percent_of_the_mean_size": 13.4, "mean_absolute_difference_in_changes_between_members_as_percent_of_their_mean_size": 0.5}, "HSE06 against r²SCAN+rVV10": {"on_each_member's_sign": {"agree": 3, "disagree": 0}, "on_each_pair's_order": {"agree": 3, "disagree": 0}, "mean_difference": 0.773, "mean_absolute_difference_as_percent_of_the_mean_size": 22.3, "mean_absolute_difference_in_changes_between_members_as_percent_of_their_mean_size": 3.8}}}, {"quantity": "the barrier to uniform reversal by the layered hexagonal structure, in meV per formula unit", "methods_and_checks": ["DFT, from structures that the learned potential PET-MAD proposed. Each semilocal functional has its own relaxations, and any other method is a single point on those of r²SCAN+rVV10. A film is a bulk cell, strained from its own composition's stress-free wurtzite phase. A barrier is its top over the starting state, so it leaves out the larger climb from any lower structure on the way. Barriers have no measured values. The nearest checks against measurements follow, for r²SCAN+rVV10. The steepest slope of a uniform reversal's energy against its polarisation, in stress-free cells, against alloy films' coercive fields: 4.0 times as large on 9 values (mark 50%). This missed our marks. In clamped AlScN it's 6 times. Films switch by nuclei and moving walls. That slope's relative changes, against those of coercive fields: the changes are 39% off; 12 of 14 go the right way. This met our marks."], "members": [{"member": "n = 0 (Al48N48)", "r²SCAN+rVV10": 356.3, "r²SCAN": 363.1, "PBEsol": 321.0, "LDA": 325.9, "HSE06": 353.6, "RPA@r²SCAN": 359.3}, {"member": "n = 4 (Al40Mg4Hf4N48)", "r²SCAN+rVV10": 255.2, "r²SCAN": 262.3, "PBEsol": 223.1, "LDA": 223.7, "HSE06": 255.4}, {"member": "n = 8 (Al32Mg8Hf8N48)", "r²SCAN+rVV10": 191.8, "r²SCAN": 201.2, "PBEsol": 161.9, "LDA": 158.1, "HSE06": 195.8}], "agreement": {"margin": 2.0, "all methods": {"on_each_member's_sign": {"agree": 3, "disagree": 0}, "on_each_pair's_order": {"agree": 3, "disagree": 0}}, "r²SCAN against r²SCAN+rVV10": {"on_each_member's_sign": {"agree": 3, "disagree": 0}, "on_each_pair's_order": {"agree": 3, "disagree": 0}, "mean_difference": 7.77, "mean_absolute_difference_as_percent_of_the_mean_size": 2.9, "mean_absolute_difference_in_changes_between_members_as_percent_of_their_mean_size": 1.6}, "PBEsol against r²SCAN+rVV10": {"on_each_member's_sign": {"agree": 3, "disagree": 0}, "on_each_pair's_order": {"agree": 3, "disagree": 0}, "mean_difference": -32.4, "mean_absolute_difference_as_percent_of_the_mean_size": 12.1, "mean_absolute_difference_in_changes_between_members_as_percent_of_their_mean_size": 3.3}, "LDA against r²SCAN+rVV10": {"on_each_member's_sign": {"agree": 3, "disagree": 0}, "on_each_pair's_order": {"agree": 3, "disagree": 0}, "mean_difference": -31.9, "mean_absolute_difference_as_percent_of_the_mean_size": 11.9, "mean_absolute_difference_in_changes_between_members_as_percent_of_their_mean_size": 2.0}, "HSE06 against r²SCAN+rVV10": {"on_each_member's_sign": {"agree": 3, "disagree": 0}, "on_each_pair's_order": {"agree": 3, "disagree": 0}, "mean_difference": 0.5, "mean_absolute_difference_as_percent_of_the_mean_size": 0.9, "mean_absolute_difference_in_changes_between_members_as_percent_of_their_mean_size": 4.1}}}, {"quantity": "the barrier on the lowest free path found, in meV per formula unit", "methods_and_checks": ["DFT, from structures that the learned potential PET-MAD proposed. Each semilocal functional has its own relaxations, and any other method is a single point on those of r²SCAN+rVV10. A film is a bulk cell, strained from its own composition's stress-free wurtzite phase. A barrier is its top over the starting state, so it leaves out the larger climb from any lower structure on the way. On a free path the rows of atoms needn't reverse in step, so its barrier depends on the cell's size. The main method is r²SCAN+rVV10. The other methods have only the saddle that is highest in the main one. Barriers have no measured values. The nearest checks against measurements follow, for r²SCAN+rVV10. The steepest slope of a uniform reversal's energy against its polarisation, in stress-free cells, against alloy films' coercive fields: 4.0 times as large on 9 values (mark 50%). This missed our marks. In clamped AlScN it's 6 times. Films switch by nuclei and moving walls. That slope's relative changes, against those of coercive fields: the changes are 39% off; 12 of 14 go the right way. This met our marks."], "members": [{"member": "n = 0 (Al48N48)", "r²SCAN+rVV10": 91.8, "r²SCAN": 88.4, "PBEsol": 89.2, "LDA": 92.5, "HSE06": 89.1}, {"member": "n = 4 (Al40Mg4Hf4N48)", "r²SCAN+rVV10": 76.5, "r²SCAN": 74.5, "PBEsol": 74.2, "LDA": 76.1, "HSE06": 74.1}, {"member": "n = 8 (Al32Mg8Hf8N48)", "r²SCAN+rVV10": 58.7, "r²SCAN": 57.0, "PBEsol": 56.8, "LDA": 58.0, "HSE06": 56.0}], "agreement": {"margin": 2.0, "all methods": {"on_each_member's_sign": {"agree": 3, "disagree": 0}, "on_each_pair's_order": {"agree": 3, "disagree": 0}}, "r²SCAN against r²SCAN+rVV10": {"on_each_member's_sign": {"agree": 3, "disagree": 0}, "on_each_pair's_order": {"agree": 3, "disagree": 0}, "mean_difference": -2.37, "mean_absolute_difference_as_percent_of_the_mean_size": 3.1, "mean_absolute_difference_in_changes_between_members_as_percent_of_their_mean_size": 5.1}, "PBEsol against r²SCAN+rVV10": {"on_each_member's_sign": {"agree": 3, "disagree": 0}, "on_each_pair's_order": {"agree": 3, "disagree": 0}, "mean_difference": -2.27, "mean_absolute_difference_as_percent_of_the_mean_size": 3.0, "mean_absolute_difference_in_changes_between_members_as_percent_of_their_mean_size": 2.1}, "LDA against r²SCAN+rVV10": {"on_each_member's_sign": {"agree": 3, "disagree": 0}, "on_each_pair's_order": {"agree": 3, "disagree": 0}, "mean_difference": -0.133, "mean_absolute_difference_as_percent_of_the_mean_size": 0.8, "mean_absolute_difference_in_changes_between_members_as_percent_of_their_mean_size": 4.2}, "HSE06 against r²SCAN+rVV10": {"on_each_member's_sign": {"agree": 3, "disagree": 0}, "on_each_pair's_order": {"agree": 3, "disagree": 0}, "mean_difference": -2.6, "mean_absolute_difference_as_percent_of_the_mean_size": 3.4, "mean_absolute_difference_in_changes_between_members_as_percent_of_their_mean_size": 0.9}}}, {"quantity": "the polarisation that reverses by the layered hexagonal structure, in μC/cm²", "methods_and_checks": ["DFT, from structures that the learned potential PET-MAD proposed. Each semilocal functional has its own relaxations, and any other method is a single point on those of r²SCAN+rVV10. A film is a bulk cell, strained from its own composition's stress-free wurtzite phase. The nearest checks against measurements follow, for r²SCAN+rVV10. The polarisation, against the remanent one of AlScN, AlBN, AlYN, AlGdN, GaScN and ZnMgO films: 7% off on 15 values (mark 10%); the changes are 37% off; 6 of 6 go the right way. This met our marks."], "members": [{"member": "n = 0 (Al48N48)", "r²SCAN+rVV10": 130.3, "r²SCAN": 130.0, "PBEsol": 128.9, "LDA": 131.0}, {"member": "n = 4 (Al40Mg4Hf4N48)", "r²SCAN+rVV10": 118.8, "r²SCAN": 118.9, "PBEsol": 117.2, "LDA": 118.8}, {"member": "n = 8 (Al32Mg8Hf8N48)", "r²SCAN+rVV10": 109.9, "r²SCAN": 110.5, "PBEsol": 108.4, "LDA": 109.2}], "agreement": {"margin": 0.3, "all methods": {"on_each_member's_sign": {"agree": 3, "disagree": 0}, "on_each_pair's_order": {"agree": 3, "disagree": 0}}, "r²SCAN against r²SCAN+rVV10": {"on_each_member's_sign": {"agree": 3, "disagree": 0}, "on_each_pair's_order": {"agree": 3, "disagree": 0}, "mean_difference": 0.133, "mean_absolute_difference_as_percent_of_the_mean_size": 0.3, "mean_absolute_difference_in_changes_between_members_as_percent_of_their_mean_size": 4.4}, "PBEsol against r²SCAN+rVV10": {"on_each_member's_sign": {"agree": 3, "disagree": 0}, "on_each_pair's_order": {"agree": 3, "disagree": 0}, "mean_difference": -1.5, "mean_absolute_difference_as_percent_of_the_mean_size": 1.3, "mean_absolute_difference_in_changes_between_members_as_percent_of_their_mean_size": 1.0}, "LDA against r²SCAN+rVV10": {"on_each_member's_sign": {"agree": 3, "disagree": 0}, "on_each_pair's_order": {"agree": 3, "disagree": 0}, "mean_difference": 0.0, "mean_absolute_difference_as_percent_of_the_mean_size": 0.4, "mean_absolute_difference_in_changes_between_members_as_percent_of_their_mean_size": 6.9}}}]}